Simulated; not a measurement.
{"fragment": "BI", "formula": "BI", "face": "Mo(111)", "about": "Part of a network of reactions for the thermal atomic layer deposition of Mo on itself. The slab was cut from the crystal at rev-vdW-DF2's lattice (a = 3.149 Å), and is 9.7 Å thick, with its lowest 50% of atoms held. In rev-vdW-DF2 its surface energy is 8% above that of the lowest face that was tried, (110). In rev-vdW-DF2's tests of this slab with Cl, CO and an adatom, a finer k-mesh than the energies' moved an energy of adsorption by up to 0.03 eV (1.5%), a wider cell (where the site was the same) by 0.010 eV (0.6%), and more held layers by 0.06 eV (3.7%), where the percentages are of those energies' mean size.", "method": "Plane-wave PAW DFT. rev-vdW-DF2 made the structures and vibrations, from starts that learned potentials proposed, and r²SCAN+rVV10, optB88-vdW and RPBE are single points on those structures. optB88-vdW is close kin to rev-vdW-DF2, so their agreement shows little, and RPBE has no dispersion, so it binds large fragments too weakly. A star marks what is adsorbed. Each fragment is alone in its cell on a clean face, where a film that grows is crowded and rough. Energies are electronic, with no zero-point energy unless they say so. The slab is Mo84, with its lowest 42 atoms held, in a cell of 1.20 nm² by 27.5 Å, with a dipole correction. Its k-mesh is 2×2 shifted for structures and 3×3 shifted for energies, which are extrapolated from a Gaussian smearing of 0.2 eV. Each energy had a search for lower electronic states. rev-vdW-DF2's also tested for a magnet, and the other methods have spin only where it found one. Free molecules and solids were relaxed in rev-vdW-DF2 too, in cells and meshes of their own, and each method has one cutoff for them and the slab. Atoms count as bonded within 1.22 times the sum of their covalent radii plus 0.1 Å, and hollows of different stacking aren't told apart. Wavenumbers are with the slab held still, so by the reduced mass the stretch of a bond to one of its atoms is too low, by up to about half where that atom is much the lighter.", "search": "The learned potential PET-MAD relaxed 40 starts, which were made by docking it at random sites. It then tried 16 changes to the lowest. Another learned potential relaxed 48 more starts. DFT relaxed 2 of the proposed structures.", "known_errors": ["Against 9 binding energies of H, O and small molecules on Ru, Rh and Ir, derived from measurements, the mean absolute error was 0.33 eV (29% of the mean size) in rev-vdW-DF2, 0.49 (43%) in r²SCAN+rVV10, 0.33 (29%) in optB88-vdW and 0.29 (25%) in RPBE. In rev-vdW-DF2, all of them were too strong. RPBE's error is mostly that of NH₃ and two alkanes, which it binds too weakly or not at all. In rev-vdW-DF2, 7 differences between them of over 0.2 eV (0.61 on average) were 25% off, and 100% had the right sign. So rev-vdW-DF2 missed our pass mark (0.2 eV and 25%, with differences under 50% off and 85% right in sign). Trends between faces are barely tested. No measured case had a halogen, a precursor or a large ligand, or was on Mo or a compound.", "A random 75 early fragments were searched again, about three times as hard and from another seed. In rev-vdW-DF2 that found a state over 0.1 eV lower (3% of a mean formation energy) in 6 of them, by at most 0.8 eV. The larger ones among them had had about 50 to 65 starts on PET-MAD, where later ones have 112."], "first_starts_that_became_something_else_on_PET-MAD": {"B* + I*": 39}, "outcome": "No minimum was found in which it stays whole. In rev-vdW-DF2 the lowest of its starts relaxed to B* + I*.", "run_times": ["a search for a fragment's poses with the learned potential PET-MAD (86 atoms): 234 s on 16 vCPUs (Intel Xeon).", "relaxations with a learned potential, and not DFT (86 atoms): 9 s on one shared H100.", "rev-vdW-DF2 relaxation of a slab, 3 runs (84 to 86 atoms): 71 to 1,169 s each on 16 vCPUs (AMD EPYC, Intel Xeon).", "rev-vdW-DF2 single point on a slab, with a search for lower electronic states, 2 runs (84 atoms): 73 to 595 s each on 16 vCPUs (AMD EPYC, Intel Xeon).", "r²SCAN+rVV10 single point on a slab, with a search for lower electronic states (84 atoms): 220 s on 16 vCPUs (AMD EPYC).", "optB88-vdW single point on a slab, with a search for lower electronic states (84 atoms): 70 s on 16 vCPUs (AMD EPYC).", "RPBE single point on a slab, with a search for lower electronic states (84 atoms): 80 s on 16 vCPUs (AMD EPYC)."]}